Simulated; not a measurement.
{"formula": "Sc8Co2Bi", "space_group": "C2/m", "property": "Bader charges", "method": {"name": "r²SCAN, with Bader's analysis of the density", "program": "our DFT code", "known_error": "In our tests on over 100 crystals, our DFT code's and VASP's mean charges of an element differed by 0.01 e in the median, and by about 0.3 e at most, in perchlorates, where our DFT code's match a calculation with all the electrons."}, "notes": ["Sites are numbered by element in the order of the structure's list, and are given only where an element's atoms differ by 0.05 e or more.", "A Bader charge is not an oxidation state: in a salt it's usually smaller, and in an alloy it also counts how the atoms share the space.", "Our own script averages the atoms' charges, and gives any maximum of the density on a bond between two like atoms of a non-metal or metalloid to those atoms.", "Electrons between the atoms, as in an electride, count as an atom's unless the density has a maximum there.", "The values leave out spin–orbit coupling.", "The remaining notes are on the crystal's structure and ground state.", "r²SCAN puts the magnetic metals Cr, Fe and Co too low in energy beside many of their compounds, so one that has been made can seem unstable, most of all where that element is among its competing phases.", "r²SCAN can give a metal moments that are too large, or that the real one lacks, and can choose the wrong order."], "structure": {"cell": {"a": 8.201, "b": 12.343, "c": 4.886, "beta": 103.13}, "sites": [["Sc", "4g", 0, 0.2535, 0], ["Sc", "4i", 0.394, 0, 0.2041], ["Sc", "8j", 0.2022, 0.1338, 0.5807], ["Co", "4h", 0, 0.31, 0.5], ["Bi", "2a", 0, 0, 0]], "relaxed_in": "r²SCAN", "starting_structure": "a calculated one from the Alexandria database"}, "values": {"mean_charges_e": {"Sc": 1.09, "Co": -3.29, "Bi": -2.16}, "charges_of_unlike_sites_e": {"Sc1": 1.15, "Sc2": 0.94, "Sc3": 1.14}, "mean_basin_volumes_Å3": {"Sc": 15.7, "Co": 35.3, "Bi": 44.6}}, "ground_state": {"method": "r²SCAN", "program": "our DFT code", "energy_above_hull_meV_per_atom": 98, "magnetic_order": "antiferromagnetic"}, "run_times": {"this_property": ["Our DFT code, r²SCAN single point with Bader charges (22 atoms, 180 k-points, spin-polarised): 3.3 min on 16 vCPUs (AMD EPYC)."]}}